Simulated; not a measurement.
{"formula": "Ti4CP2", "space_group": "Pbam", "property": "plasma frequency and Fermi velocity", "method": {"name": "r²SCAN", "program": "The DFT code and BoltzTraP2 26.3.1", "known_error": "In our tests on 28 metals, its plasma frequencies missed the measured ones by 13% in the median and were mostly too high, most of all in the magnets Fe and FeSn, at 1.7 and 2.6 times the measured."}, "notes": ["BoltzTraP2 interpolated the bands from 456 irreducible k-points. The sums over the Fermi surface are at 300 K, without spin–orbit coupling. The plasma frequency is Drude's, unscreened. All electrons are taken to have one mean free path λ, which isn't calculated. Correlations that make electrons heavier are left out."], "values": {"plasma_frequency_eV": 2.17, "rms_fermi_velocity_1e5_m_per_s": 1.9, "resistivity_times_mean_free_path_1e-16_ohm_m2": 21.6, "lowest_plasma_frequency_eV": 1.93, "highest_plasma_frequency_eV": 2.39, "resistivity_times_mean_free_path_along_best_axis_1e-16_ohm_m2": 17.9, "resistivity_times_mean_free_path_along_worst_axis_1e-16_ohm_m2": 25.3}, "structure": {"cell": {"a": 6.12, "b": 9.69, "c": 3.381}, "sites": [["Ti", "4g", 0.1204, 0.1949, 0], ["Ti", "4h", 0.216, 0.9449, 0.5], ["C", "2a", 0, 0, 0], ["P", "4h", 0.0844, 0.675, 0.5]], "relaxed_in": "r²SCAN", "starting_structure": "a calculated one from the Alexandria database"}, "ground_state": {"method": "r²SCAN", "program": "dft", "energy_above_hull_meV_per_atom": 56, "magnetic_order": "none"}, "notes_on_the_results": {"notes": ["The plasma frequency is 2.39 eV along c, 2.15 along b and 1.93 along a, with a root mean square of 2.17. On their own k-mesh, these sums have 0.71 states per eV and atom at the Fermi level.", "The resistivity times λ is 17.9 × 10⁻¹⁶ Ω m² along c, 23.0 along b and 25.3 along a, with a harmonic mean of 21.6."]}, "run_times": {"this_property": ["r²SCAN single point with band energies, 5 runs (14 atoms, 216 k-points): from 6 s (bands at 80 k-points) to 31 s (bands at 320 k-points) on 16 vCPUs, summing to 79 s.", "BoltzTraP2, band interpolation and Boltzmann transport, 3 runs (14 atoms, 8 bands): from 4 s (80 irreducible k-points) to 5 s (189 irreducible k-points) on 4 vCPUs (AMD EPYC), summing to 13 s.", "Together these used 22 vCPU-minutes."]}}